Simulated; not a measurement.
{"formula": "BiMnF5", "space_group": "C2/c", "property": "magnetocrystalline anisotropy and orbital moments", "method": {"name": "r²SCAN with spin–orbit coupling, in the projected form, by second variation, without the spins' canting", "program": "dft", "known_error": "On insulators with first-row d³ or high-spin d⁵ ions in our tests, it missed the measured anisotropy by up to 0.35 meV per magnetic atom. On eight of those in the DFT code, second variation missed by up to 0.13 meV, which was half of that crystal's measured value, and gave the wrong sign for one with a tiny anisotropy. r²SCAN has no unique form for spins that can tilt. On 60 random magnets with small cells, in the DFT code but with older PAW data and coarser k-meshes, the spin–orbit part in its multicollinear form, which we trust less, differed from the projected form's by a median of 21%, and had the other sign for 6."}, "notes": ["These values belong to the calculated collinear order, which may well not be the real one, and another order would have others.", "In the calculated order, spins are opposed in all of the Mn–Mn pairs at 3.82 Å and in none at 4.92 Å. The real crystal's pattern can be another.", "Spin–orbit coupling is added to the collinear state by second variation. In r²SCAN the spin moments within atomic spheres are Mn ±4.25 μB. This calculation leaves out the U, so its moments and gap differ from the ground state's. Without spin–orbit coupling, and on a rough k-mesh, the gap is about 2.6 eV.", "With so heavy an element, second variation can be a third off a self-consistent result.", "The anisotropy is for 0 K, and includes the dipolar energy.", "The remaining notes are on the crystal's structure and ground state.", "In our tests on five chlorides and bromides, the gap in r²SCAN with a U was up to 1.5 eV too narrow. We have tested no fluoride, whose gap may be several eV too narrow.", "With spin–orbit coupling a gap in r²SCAN+U is usually too narrow, so it needn't be nearer the real one than the gap without.", "r²SCAN+U can choose the wrong magnetic order, or give one to a crystal that really has none."], "caution": "Some of these results are doubtful; see the notes after them.", "structure": {"cell": {"a": 6.92, "b": 6.984, "c": 7.633, "beta": 95.46}, "sites": [["Bi", "4e", 0, 0.4838, 0.25], ["Mn", "4a", 0, 0, 0], ["F", "4e", 0, 0.8678, 0.25], ["F", "8f", 0.1353, 0.2293, 0.1472], ["F", "8f", 0.1931, 0.4282, 0.505]], "relaxed_in": "r²SCAN+U (U = 1.7 eV on Mn)", "starting_structure": "a calculated one from the Alexandria database"}, "values": {"anisotropy_constant_MJ_per_m3": 0.046, "anisotropy_energy_meV_per_magnetic_atom": 0.026, "easy_axis": "[1 0 0.35]", "hard_axis": "[1 0 −3]", "direction_is_clear_of_the_known_error": false}, "ground_state": {"method": "r²SCAN+U", "program": "dft", "energy_above_hull_meV_per_atom": 60, "magnetic_order": "antiferromagnetic"}, "notes_on_the_results": {"notes": ["The easiest direction comes out as [1 0 0.35]. Spins along b cost 0.0263 meV per magnetic atom more, and along [1 0 −3], the hardest, 0.1847. The barrier between the first two is K = 0.046 MJ/m³, to within about 0.002 from the k-points and their smearing. K is less than semilocal functionals usually miss by in an insulator, so which direction is easier isn't settled.", "In meV per magnetic atom, the energy along b less that along [1 0 0.35] is made of +0.0336 from spin–orbit coupling in second variation and −0.0073 from the dipolar fields between the atoms (without a sample's shape). Half the change in each element's spin–orbit energy is Bi +0.0329, Mn +0.0081, F −0.0026. That splits what two elements cause together equally between them, and would add up to the first part if second order were exact.", "Orbital moments projected on orthogonalised (Löwdin) atomic orbitals are all under 0.002 μB.", "The dipolar part is summed over the spin density of the run without spin–orbit coupling. It leaves out each atom's field on itself, taking an atom to be all the points that lie nearest to it. With touching spheres as the atoms, it would be −0.0136 meV per magnetic atom, in place of −0.0073.", "In its projected form, r²SCAN sees the spin density only along the direction that is being tested, so a tilt of the spins away from that direction has no exchange field. Symmetry lets the spins cant when they lie along some of these directions. The projected form leaves out the energy of that canting, which can exceed the whole anisotropy, and reverse its sign. Second variation in the multicollinear form, which includes canting but can also give an ion a false anisotropy, above all one of spin ½, would make the whole energy along b less that along [1 0 0.35] +0.0151 meV per magnetic atom, in place of +0.0263.", "The finest k-mesh has 600 points, with a smearing of 0.05 eV. The directions are compared by their free energies at that smearing. The PAW data and the cutoff, of 627 eV, are the defaults of the DFT code."]}, "run_times": {"this_property": ["r²SCAN single point (14 atoms, 75 k-points, spin-polarised): 26 s on 4 vCPUs (Intel Xeon).", "NumPy and SciPy, dipolar sum over the spin density: 13 s on 4 vCPUs (Intel Xeon).", "r²SCAN single point with force-theorem magnetic anisotropy, continued from the converged state, 2 runs (14 atoms, 75 k-points, 600-point k-mesh for the non-self-consistent bands, spin-polarised): 4.0 to 4.4 min each on 4 vCPUs (Intel Xeon).", "Together these used 36 vCPU-minutes."]}}